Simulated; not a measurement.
{"property": "capture of carriers at a defect's level", "host": "α-Al₂O₃", "formula": "Al2O3", "space_group": "R-3c", "defect": "La on a site of Al next to a vacancy of Al", "symbol": "La_Al–v_Al", "level": "(0/-1)", "method": "Every value is calculated by DFT, and not measured, in our plane-wave PAW DFT code. Each is under its method's name: the screened hybrid HSE06; DD-r²SCAN, which is r²SCAN with a share of 1/ε∞ = 0.322 of unscreened exact exchange; the middle-range hybrid HISS; or plain r²SCAN, whose gap is too narrow. The cell has 190 sites, on r²SCAN's lattice, with one mean-value k-point and smooth cutoffs centred on 510 eV (HSE06 and HISS) and 540 eV (DD-r²SCAN and r²SCAN). Each charge's start came from a search of many sites, shapes and spins in r²SCAN and HSE06, on an earlier build. HSE06 relaxed those starts. To find two states that a downhill path joins, one charge's structure is then given the other charge and relaxed. Each method relaxed both states at those spins, and followed each along the line through the minima, with closed shells kept unpolarised. Lower electronic states were searched for at both minima's structures, and not at the other points. The points take a looser SCF tolerance than the default, which moved a test's energy by under 0.2 meV. Where the carrier leaves its orbital on the defect, the difference of the two curves is extended as a straight line. Levels have Kumagai and Oba's correction (Phys. Rev. B 89, 195205), and count from that method's own band edges. The ions beyond the cell are added, as a second vibration that a point charge displaces, to the relaxation energies, Huang–Rhys factors, light, barriers and cross-sections. Cross-sections follow Alkauskas, Yan and Van de Walle (Phys. Rev. B 90, 075202), on each method's anharmonic curves. All take HSE06's electron–phonon coupling with the bands within 26 meV of the edge, uncorrected for the cell's charge, and a point charge's Sommerfeld factor at HSE06's harmonic mean mass. That analysis is by our own code. There is no spin–orbit coupling, dispersion term, vibrational entropy or narrowing of the gap by vibrations.", "lab_check": {"result": "This kind missed most of the marks that were set before it was compared with measurements. Only its levels passed. The figures are HSE06's, mostly for Si, Ge and GaN, and no gate oxide or silicon nitride was checked.", "levels": "Passed in HSE06 and DD-r²SCAN, and missed in the other two. 55 of 57 were found, and missed by 0.13 eV on average (10% of the gap), and by up to 0.67. DD-r²SCAN's missed by 0.13, HISS's by 0.18 and r²SCAN's by 0.28. Differences within a host missed by 0.14 eV, which is 90% of their mean size, though those over 0.2 eV had the right sign in 93% of pairs. The only three in oxides (Ga₂O₃ and ZnO) were all about 0.4 eV too shallow (34 to 71% of their depth). HSE06's gaps of GaN and AlN are 8% too narrow, and the other hybrids' 5 to 16% too wide. Oxides' gaps may be further off.", "relaxation_energies": "Missed. 20 were too large by 0.17 eV on average (53% of the measured mean), as an offset and not a factor, and the other hybrids' were larger still. In GaN about 0.07 eV of that comes from how the measured ones are defined. Changes within a host were good to 28%, and those over 0.1 eV had the right sign in 96% of pairs. Ten phonon energies were 37% too low, largely as they leave out the ions beyond the cell.", "light": "Missed. All 16 energies were too low, by 0.45 eV on average (17%; DD-r²SCAN's missed by 12% and HISS's by 11%) and by up to 1.3 in ZnO, though changes over 0.2 eV within a host all had the right sign. Ten widths in GaN were within 11% on average, but their order was unreliable.", "cross_sections": "Missed badly. 30 of 44 got a value. The 16 that release under three times their relaxation energy were off by a median factor of 10, and by up to 10⁵. The other 14 were off by a median factor of about 6,000, and by up to 10¹⁰ or more, nearly all too low, as were all 7 at attractive centres.", "barriers": "Missed. The cross-sections' own had a value for only 11, which missed by 0.02 eV on average, or as much as their size. Of the 16 classical barriers on the curves, 8 were under 0.1 eV, and the rest were 0.12 to 2.3 eV. So a high barrier or a small cross-section here doesn't show that the real capture is slow."}, "known_error": "A random sample, of 69 levels of 25 defects, was repeated in HSE06 in a cell about twice as large, at one k-point. In gaps over 2 eV the levels moved by 0.3% of the gap on average, the relaxation energies by 1.5% of their mean and the barriers by 5% of theirs. In narrower gaps those were 1.3%, 7% and 27%, the last mostly in a few cases. Cross-sections typically moved under twofold, but at worst by over 10⁵ (in Ge). By the later, fuller set of those repeats, about one in nine distances between the minima, and one in seven Huang–Rhys factors, moved by 10% or more. Searching 26 crossings in all coordinates changed their barriers by about 20% of their mean, and lowered 5 by over 0.1 eV. In a small cell, VASP's HSE06 repeated 172 sums of the two relaxation energies to 0.3% of their mean in the wider gaps, and to 0.5% in the narrower. In one more it ended in another electronic state, and was 55% higher. A barrier that rests on an extended curve is rough. Searching 61 defects again, with three times the random moves, found a lower state at 7 of their 183 stable charges (4%).", "definitions": "Q is the mass-weighted distance along the straight line from the higher charge's minimum (x = 0) to the lower's (x = 1). A charge's relaxation energy is its energy at the other's structure above its own minimum. Its phonon energy is from the cell's curvature along Q about that minimum, and its Huang–Rhys factor counts the phonons in its relaxation. A barrier on the curves is the least classical energy at which the two states meet, with the carrier at its band's edge. Tunnelling or a crossing off the line can make a real activation energy far lower, and a repulsive centre's field adds to it. Marcus's is (released − λ)²/4λ, for the mean relaxation energy λ, where the two are within twofold. A capture is inverted if it releases more than the final charge's relaxation energy. Light's energies are vertical ones, between the level and that band's edge. They're given where they lie in the gap and both charges keep the carrier on the defect, and don't show that it glows. A width is at half height, for a Gaussian. It takes one vibration along the line for all those in the cell, and so is narrower than they would give wherever soft and stiff ones both take part. A cross-section is for direct capture by many phonons alone, into one final structure, and is the coefficient over √(3kT/m), with the density-of-states mass. It leaves out capture through excited or hydrogen-like states, other vibrations, Auger capture and light, so a real one can be far larger. The carrier is taken to be in its band, though many oxides trap holes by themselves. A host's atom between the sites, with an empty site beside it, has sometimes just swung aside by about 1 Å, with its bonds whole. A small v is a vacancy.", "notes_with_values_in_HSE06_unless_they_name_another_method": ["Some of these results are doubtful; see the notes after them."], "band_gap_eV": {"HSE06": 8.11, "DD-r²SCAN": 10.15, "HISS": 9.45, "r²SCAN": 7.15}, "level_above_valence_band_eV": {"HSE06": 2.21, "DD-r²SCAN": 3.23, "HISS": 2.68, "r²SCAN": 1.55}, "distance_between_the_minima_u½Å": {"HSE06": 3.42, "DD-r²SCAN": 3.67, "HISS": 3.62, "r²SCAN": 3.18}, "longest_move_of_an_atom_Å": {"HSE06": 0.46, "DD-r²SCAN": 0.49, "HISS": 0.48, "r²SCAN": 0.43}, "part_of_each_relaxation_energy_from_ions_beyond_the_cell_eV": 0.39, "states": [{"charge": 0, "net_spin_μB": 1, "structure_in_HSE06": "One O lies between the sites, with 1 O at 1.37 Å, 1 Al at 1.83 Å and 1 La at 2.39 Å. One Al lies between the sites, with 6 O at 1.76 to 2.07 Å. One La lies 0.88 Å from a 4-fold site of O, with 11 O at 2.26 to 3.10 Å. A 6-fold site of Al is empty, 1.56 Å from the O, 1.55 Å from the Al and 2.41 Å from the La. A 6-fold site of Al is empty, 2.73 Å from the O, 4.63 Å from the Al and 2.24 Å from the La. A 6-fold site of Al is empty, 3.18 Å from the O, 3.44 Å from the Al and 1.05 Å from the La. Of the host's other atoms, these have drawn apart: Al–O from 1.97 to 2.59 Å and Al–O from 1.97 to 2.61 Å.", "relaxation_energy_eV": {"HSE06": 1.34, "DD-r²SCAN": 1.64, "HISS": 1.61, "r²SCAN": 1.01}, "phonon_energy_meV": {"HSE06": 32, "DD-r²SCAN": 35, "HISS": 35, "r²SCAN": 29}, "Huang_Rhys_factor": {"HSE06": 34.0, "DD-r²SCAN": 39.0, "HISS": 39.0, "r²SCAN": 24.0}}, {"charge": -1, "net_spin_μB": 0, "structure_in_HSE06": "One O lies between the sites, with 1 O at 1.41 Å, 1 Al at 1.82 Å and 1 La at 2.26 Å. One Al lies between the sites, with 6 O at 1.77 to 2.09 Å. One La lies 0.90 Å from a 4-fold site of O, with 10 O at 2.26 to 3.06 Å. A 6-fold site of Al is empty, 1.52 Å from the O, 1.54 Å from the Al and 2.42 Å from the La. A 6-fold site of Al is empty, 2.40 Å from the O, 4.61 Å from the Al and 2.28 Å from the La. A 6-fold site of Al is empty, 3.09 Å from the O, 3.44 Å from the Al and 1.01 Å from the La.", "relaxation_energy_eV": {"HSE06": 1.98, "DD-r²SCAN": 2.1, "HISS": 2.13, "r²SCAN": 1.78}, "phonon_energy_meV": {"HSE06": 42, "DD-r²SCAN": 41, "HISS": 41, "r²SCAN": 42}, "Huang_Rhys_factor": {"HSE06": 41.0, "DD-r²SCAN": 45.0, "HISS": 46.0, "r²SCAN": 37.0}}], "electron_capture": {"reaction": "La_Al–v_Al(0) + e⁻ → La_Al–v_Al(-1)", "centre": "neutral", "energy_released_eV": {"HSE06": 5.9, "DD-r²SCAN": 6.92, "HISS": 6.77, "r²SCAN": 5.6}, "barrier_rests_on_an_extended_curve_in": "r²SCAN", "barrier_on_the_curves_eV": {"HSE06": "over 2.5", "DD-r²SCAN": "over 2.5", "HISS": "over 2.5", "r²SCAN": "over 2.5"}, "Marcus's_barrier_eV": {"HSE06": "over 2.5", "DD-r²SCAN": "over 2.5", "HISS": "over 2.5", "r²SCAN": "over 2.5"}, "emitted_light_eV": {"HSE06": 3.93, "DD-r²SCAN": 4.83, "HISS": 4.64, "r²SCAN": 3.82}, "its_width_at_0_K_eV": {"HSE06": 0.69, "DD-r²SCAN": 0.68, "HISS": 0.7, "r²SCAN": 0.67}, "absorbed_light_that_frees_the_carrier_eV": {"HSE06": 7.24, "DD-r²SCAN": 8.56, "HISS": 8.38, "r²SCAN": 6.6}, "direct_multiphonon_cross_section_at_300_K_cm²": {"HSE06": "under 1e-24", "DD-r²SCAN": "under 1e-24", "HISS": "under 1e-24", "r²SCAN": "under 1e-24"}, "in_HSE06": {"coupling_eV_per_u½Å": 0.0091, "coupling_taken_at": "La_Al–v_Al(-1)", "Sommerfeld_factor_at_300_K": 1.0}}, "hole_capture": {"reaction": "La_Al–v_Al(-1) + h⁺ → La_Al–v_Al(0)", "centre": "attractive", "energy_released_eV": {"HSE06": 2.21, "DD-r²SCAN": 3.23, "HISS": 2.68, "r²SCAN": 1.55}, "barrier_on_the_curves_eV": {"DD-r²SCAN": "not found, as the level stops moving"}, "Marcus's_barrier_eV": {"HSE06": 0.05, "DD-r²SCAN": 0.25, "HISS": 0.09, "r²SCAN": 0.0}, "emitted_light_eV": {"HSE06": 0.87, "DD-r²SCAN": 1.59, "HISS": 1.07, "r²SCAN": 0.55}, "its_width_at_0_K_eV": {"HSE06": 0.54, "DD-r²SCAN": 0.55, "HISS": 0.55}, "absorbed_light_that_frees_the_carrier_eV": {"HSE06": 4.19, "DD-r²SCAN": 5.32, "HISS": 4.81, "r²SCAN": 3.33}, "doubts_on_the_cross_section": "With the coupling at La_Al–v_Al(-1) instead, HSE06 gives 7.8e-17 cm². An attractive centre often captures much faster through its hydrogen-like states. A value over 2.0e-14 cm² passes what s-wave scattering allows at 300 K, so it only shows that the capture is very fast.", "direct_multiphonon_cross_section_at_300_K_cm²": {"HSE06": 6.7e-15, "HISS": 1e-15, "r²SCAN": 9.2e-14}, "its_range_among_the_hybrids_in_decades": 0.8, "in_HSE06": {"coupling_eV_per_u½Å": 0.047, "coupling_taken_at": "La_Al–v_Al(0)", "Sommerfeld_factor_at_300_K": 15.0, "coefficient_at_300_K_cm³_per_s": 5.3e-08, "cross_section_cm²": {"150 K": 1.1e-14, "450 K": 6.2e-15}, "its_activation_energy_near_300_K_eV": -0.01}}, "agreement_between_methods": {"the_level_lies": {"in the gap's lower half": "HSE06, DD-r²SCAN, HISS and r²SCAN"}, "the_lower_barrier_on_the_curves_is": {"the hole's": "HSE06, HISS and r²SCAN"}, "the_electron's_capture_is": {"inverted": "HSE06, DD-r²SCAN, HISS and r²SCAN"}, "the_hole's_capture_is": {"inverted": "HSE06, DD-r²SCAN, HISS and r²SCAN"}, "range_of_λ_among_the_hybrids_as_percent_of_its_mean": 12}, "atoms_in_HSE06": {"orbital_that_takes_the_carrier": "By Löwdin's projections at x = 0.5 and one k-point, which can make like atoms differ, it has 42% on O11 (mostly p), 34% on O1 (mostly p) and 10% on O2 (mostly p), and 3% on the half of the atoms that is furthest from the defect.", "bonds_and_near_distances_that_change_most_Å_from_0_to_-1": ["Al2–O11 2.612 → 2.017", "O1–O11 2.032 → 2.334", "O1–O5 2.751 → 2.504", "O8–O12 2.951 → 3.135", "Al3–O13 1.967 → 2.107", "O1–La1 2.391 → 2.262", "O5–La1 3.104 → 3.225", "Al2–O12 1.696 → 1.795", "Al4–O5 2.035 → 1.946"], "columns": "atom | place at x = 0, in Å from the defect's middle | move to x = 1, in Å | moments at x = 0 and 1, in μB | Bader charges likewise", "nearest_atoms": ["O1 | 0.95 0.83 -0.89 | 0.11 -0.41 0.16 | 0.31 0.00 | -0.63 -0.82", "La1 | -0.94 -0.56 -0.46 | -0.04 0.03 0.00 | 0.00 0.00 | 2.25 2.23", "Al1 | 0.62 0.97 2.16 | 0.02 -0.02 -0.01 | 0.00 0.00 | 2.57 2.57", "O2 | 2.29 1.00 -0.69 | 0.06 -0.05 0.03 | 0.07 0.00 | -0.81 -0.91", "O3 | -1.04 0.90 1.55 | 0.01 -0.01 0.00 | 0.00 0.00 | -1.68 -1.68", "O4 | 1.36 2.47 1.51 | 0.00 -0.02 -0.02 | 0.00 0.00 | -1.72 -1.73", "O5 | 1.48 -0.46 1.48 | 0.06 -0.03 0.08 | 0.00 0.00 | -1.72 -1.72", "Al2 | 0.64 1.00 -2.69 | -0.07 0.13 0.36 | 0.00 0.00 | 2.56 2.57", "O6 | -2.76 1.02 -0.78 | -0.01 0.03 0.00 | 0.00 0.00 | -1.66 -1.66", "O7 | -0.46 -3.17 -0.63 | 0.00 -0.01 0.00 | 0.00 0.00 | -1.68 -1.68", "O8 | 2.34 -1.90 -0.63 | 0.05 -0.04 0.01 | 0.00 0.00 | -1.69 -1.70", "O9 | 2.11 1.02 3.51 | 0.01 0.01 0.02 | 0.00 0.00 | -1.74 -1.74", "O10 | -2.63 -2.05 -0.72 | -0.01 -0.01 0.00 | 0.00 0.00 | -1.63 -1.64", "O11 | -0.31 2.42 -0.71 | 0.08 -0.07 -0.24 | 0.52 0.00 | -1.21 -1.69", "O12 | 1.39 -0.48 -3.04 | -0.08 0.15 -0.05 | 0.01 0.00 | -1.70 -1.70", "Al3 | 0.59 3.70 0.17 | -0.05 -0.10 -0.10 | 0.01 0.00 | 2.59 2.59", "Al4 | 3.02 -0.48 2.80 | 0.00 -0.01 0.01 | 0.00 0.00 | 2.58 2.58", "O13 | 1.33 4.98 1.47 | -0.01 -0.01 -0.01 | 0.00 0.00 | -1.73 -1.72"]}, "curves_in_HSE06": {"columns": "x | Q in u½Å | the cell's energy in eV above its own minimum, of La_Al–v_Al(0) | of La_Al–v_Al(-1). Brackets mark a point that the curve leaves out, as one charge's electrons are changing their state there or before it, and a dash one that wasn't obtained.", "points": ["-1.22 | -4.15 | 2.594 | 6.706", "-0.91 | -3.10 | 1.407 | 5.031", "-0.62 | -2.10 | 0.619 | 3.696", "-0.34 | -1.16 | 0.178 | 2.641", "0.00 | 0.00 | 0.000 | 1.582", "0.25 | 0.85 | 0.079 | 0.960", "0.50 | 1.71 | 0.287 | 0.470", "0.75 | 2.56 | 0.586 | 0.132", "1.00 | 3.42 | 0.944 | 0.000", "1.27 | 4.32 | 1.399 | 0.198", "1.45 | 4.96 | (1.897) | 0.640", "1.64 | 5.59 | (2.715) | 1.448", "1.81 | 6.19 | – | 2.657"]}, "host_crystal": {"primitive_cell_Å": ["-4.7596 0.0000 0.0000", "2.3798 -4.1219 0.0000", "-2.3798 1.3740 4.3321"], "supercell_matrix": [[-2, -3, -1], [0, 2, -1], [3, 0, -1]], "nearest_image_Å": 12.7, "means_over_directions_in_r²SCAN": {"optical_permittivity": 3.1, "static_permittivity": 10.1, "mean_longitudinal_optical_phonon_meV": 108}, "masses_of_one_band_and_valley_in_HSE06": {"electron": {"density_of_states": 0.38, "harmonic_mean": 0.38}, "hole": {"density_of_states": 2.1, "harmonic_mean": 0.9}}}, "notes_on_the_results": {"notes_with_values_in_HSE06_unless_they_name_another_method": ["The search for starts, in HSE06 or r²SCAN, met a state well under its own lowest La_Al–v_Al(0), at this charge or another, in which the host had rearranged further or another defect had formed. That state wasn't taken as a start.", "This La_Al–v_Al(-1) lies 0.15 eV above the lowest that was found at that charge, and so is metastable. The level between the two charges' lowest states is at 2.06 eV from the valence band's edge.", "The search for starts, in HSE06 or r²SCAN, met a state a little under its own lowest La_Al–v_Al(-1), at this charge or another, in which the host had rearranged further or another defect had formed. That state wasn't taken as a start.", "In DD-r²SCAN the level stops moving along the line before it reaches the valence band. An excited state, which an extended curve may follow, or other motions could still take it there, so this doesn't show that holes are captured slowly.", "In DD-r²SCAN the carrier moves to other atoms on the way to the valence band, and the curves follow it. Its first orbital might still reach the band.", "In HISS the carrier moves to other atoms on the way to the valence band, and the curves follow it. Its first orbital might give a lower barrier."]}, "run_times": ["HSE06 relaxation and search for lower electronic states in our DFT code, 4 runs (189 atoms): 20 to 42 s each on one H100.", "HSE06 in our DFT code: both charges' relaxations, the points of both curves, and the searches for lower electronic states (189 atoms): 208 s on one H100.", "HSE06 relaxation of the perfect supercell, and band edges in the primitive cell, in our DFT code (190 atoms): 22 s on one H200.", "HSE06 electron–phonon couplings with the band edges in our DFT code (189 atoms): 105 s on one H100.", "DD-r²SCAN in our DFT code: both charges' relaxations, the points of both curves, and the searches for lower electronic states (189 atoms): 220 s on one H100.", "DD-r²SCAN relaxation of the perfect supercell, and band edges in the primitive cell, in our DFT code (190 atoms): 14 s on one H200.", "HISS in our DFT code: both charges' relaxations, the points of both curves, and the searches for lower electronic states (189 atoms): 205 s on one H100.", "HISS relaxation of the perfect supercell, and band edges in the primitive cell, in our DFT code (190 atoms): 28 s on one H200.", "r²SCAN in our DFT code: both charges' relaxations, the points of both curves, and the searches for lower electronic states (189 atoms): 872 s on 32 vCPUs (AMD EPYC 9755).", "r²SCAN relaxation of the perfect supercell, and band edges in the primitive cell, in our DFT code (190 atoms): 12 s on 32 vCPUs (AMD EPYC)."]}